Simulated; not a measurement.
{"formula": "Sr6Ag2S", "space_group": "P2_1/c", "property": "band gap", "method": {"name": "HSE06, without phonons or spin–orbit coupling", "program": "dft", "known_error": "In our tests HSE06 closed several narrow gaps, of up to 0.3 eV, and an optical one of 0.75 eV. A zero can also be false where the real crystal has a lower symmetry."}, "notes": ["The calculation keeps the crystal's symmetry, so it could miss a gap that needs orbitals or charges to order, or atoms to pair."], "structure": {"cell": {"a": 7.516, "b": 8.387, "c": 13.285, "beta": 123.09}, "sites": [["Sr", "4e", 0.1013, 0.0417, 0.2468], ["Sr", "4e", 0.2319, 0.6859, 0.0686], ["Sr", "4e", 0.389, 0.1803, 0.0646], ["Ag", "4e", 0.306, 0.1098, 0.7594], ["S", "2a", 0, 0, 0]], "relaxed_in": "r²SCAN", "starting_structure": "a calculated one from the Alexandria database"}, "values": {"band_gap_eV": 0.0}, "ground_state": {"method": "r²SCAN", "program": "dft", "energy_above_hull_meV_per_atom": 59, "band_gap_eV": 0.0, "magnetic_order": "none"}, "run_times": {"this_property": ["HSE06 single point with band energies (18 atoms, 18 k-points, bands at 12 k-points): 84 s on 32 vCPUs (Intel Xeon).", "HSE06 single point (18 atoms, 18 k-points): 25 s on 32 vCPUs (Intel Xeon).", "Together these used 58 vCPU-minutes."]}}